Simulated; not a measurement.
{"formula": "K3Pr2PmO6", "space_group": "C2/m", "property": "effective masses", "method": {"name": "r²SCAN without spin–orbit coupling or phonons, as the bare bands' conductivity masses, averaged over each edge's carriers at 300 K", "program": "Our DFT code and BoltzTraP2 26.3.1"}, "notes": ["A carrier's mass is the harmonic mean over directions.", "The distance to the next band is the least at one k-point, among the states within 0.1 eV of the edge.", "Real 4f levels, which are left out, can lie within the gap, and then take the place of a band edge.", "Coordinates of k are in the reciprocal axes of the conventional cell.", "The remaining notes are on the crystal's structure and ground state.", "Pr and Pm are calculated as trivalent, with their 4f electrons held in the core, so those moments and levels are left out. Their PAW files are pslibrary's, regenerated with an added f projector that was set by agreement with VASP.", "Pr's filled 4f level can really lie above the anions' bands, and narrow the gap greatly.", "The gap in r²SCAN is usually too narrow, unless a real 4f level lies inside it."], "caution": "Some of these results are doubtful; see the notes after them.", "structure": {"cell": {"a": 6.302, "b": 10.917, "c": 6.59, "beta": 108.58}, "sites": [["K", "2a", 0, 0, 0], ["K", "4g", 0, 0.3347, 0], ["Pr", "4h", 0, 0.1667, 0.5], ["Pm", "2d", 0, 0.5, 0.5], ["O", "4i", 0.2359, 0, 0.6935], ["O", "8j", 0.2289, 0.3357, 0.6939]], "relaxed_in": "r²SCAN", "starting_structure": "a calculated one from the Alexandria database"}, "values": {"electron_mass_mₑ": 0.71, "electron_masses_by_direction_mₑ": {"at 11° from [101]": 0.7, "along b": 0.71, "at 14° from [10−1]": 0.72}, "electron_density_of_states_mass_mₑ": 1.5, "effective_density_of_conduction_states_at_300_K_per_cm3": 4.7e+19, "conduction_bottom_at": "zone-boundary point k = (0, 1, 0)", "distance_to_the_next_conduction_band_eV": 0.65, "hole_mass_mₑ": 3.4, "hole_masses_by_direction_mₑ": {"at 2° from a": 2.5, "along b": 2.6, "at 2° from the normal to the ab plane": 9.0}, "hole_density_of_states_mass_mₑ": 7.2, "effective_density_of_valence_states_at_300_K_per_cm3": 4.9e+20, "valence_top_at": "Γ", "distance_to_the_next_valence_band_eV": 0.0}, "ground_state": {"method": "r²SCAN", "program": "our DFT code", "energy_above_hull_meV_per_atom": 1, "magnetic_order_without_4f_moments": "none"}, "notes_on_the_results": {"notes": ["Two bands meet at the valence top, to within 5 meV.", "The interpolation failed our checks on a uniform k-mesh of 294 points, so these masses are from one of 729, with any finer points near the band edges."], "on_the_method": {"known_error": "We have no test on bands as narrow as its holes', whose masses depend strongly on the functional, and whose real carriers often hop as small polarons."}}, "run_times": {"this_property": ["Our DFT code, r²SCAN single point with band energies, 10 runs (12 atoms, 45 k-points): from 7 s (bands at 88 k-points) to 33 s (bands at 320 k-points) on 16 vCPUs (Intel Xeon), summing to 3.3 min.", "BoltzTraP2, band interpolation and Boltzmann transport (12 atoms, 9 bands, 589 irreducible k-points): 9 s on 4 vCPUs (AMD EPYC).", "BoltzTraP2, band interpolation and Boltzmann transport (12 atoms, 9 bands, 1,686 irreducible k-points): 27 s on 32 vCPUs (AMD EPYC).", "Together these used 68 vCPU-minutes."]}}